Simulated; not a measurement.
{"formula": "Cs4RbF6", "space_group": "R-3c", "property": "effective masses", "method": {"name": "r²SCAN without spin–orbit coupling or phonons, as the bare bands' conductivity masses, averaged over each edge's carriers at 300 K", "program": "The DFT code and BoltzTraP2 26.3.1", "known_error": "Our tests don't cover masses that fail their checks, or that are from a gap under 0.1 eV."}, "notes": ["Carrier masses, by BoltzTraP2 on the DFT code's bands in r²SCAN without spin–orbit coupling, whose gap is 0.06 eV. They are averaged over the carriers in all of a band edge's valleys at 300 K, with one relaxation time. Below, k is in the reciprocal axes of the conventional cell. The figures in these notes are only a guide, and aren't given as values.", "Values are capped at 50 mₑ. A heavier mass is only rough, and the interpolation's noise can make it far too light.", "The remaining notes are on the crystal's structure and ground state.", "By the formula's charges, its anions' p bands have holes, which r²SCAN tends to spread too far. A real crystal would probably trap those, on single anions or between two, and so have a wider gap.", "r²SCAN can choose the wrong magnetic order, or give one to a crystal that really has none."], "caution": "Some of these results are doubtful; see the notes after them.", "values": {"electron_mass_mₑ": null, "hole_mass_mₑ": null}, "structure": {"cell": {"a": 11.552, "c": 14.417}, "sites": [["Cs", "6a", 0, 0, 0.25], ["Cs", "18e", 0.3722, 0, 0.25], ["Rb", "6b", 0, 0, 0], ["F", "36f", 0.0221, 0.1928, 0.3846]], "relaxed_in": "r²SCAN", "starting_structure": "a calculated one from the Alexandria database"}, "ground_state": {"method": "r²SCAN", "program": "dft", "energy_above_hull_meV_per_atom": 54, "magnetic_order": "ferromagnetic", "kind_of_order_is_decided_in_this_method": false}, "notes_on_the_results": {"notes": ["Electrons, whose edge lies at a point near k = (0, 0, 1.09): 23.3 mₑ in the ab plane and 3.69 along c, with a harmonic mean of 8.40. Their band comes within 0.02 eV of that edge at the zone-boundary point k = (0, 0.5, 1), where the gap counts as direct. Their density-of-states mass, that of one band with both spins which would hold as many carriers as all their valleys do, is 7.02 mₑ. At the edge's own wavevector, the next band of its spin lies 0.07 eV higher. Among the states within 0.1 eV of the edge, that vertical distance falls to zero. The other spin's edge lies about 6.67 eV higher.", "Holes, whose edge lies at the zone-boundary point k = (0, 0.5, 1): 52 mₑ in the ab plane and 10.6 along c, with a harmonic mean of 22.6. Their density-of-states mass, that of one band with both spins which would hold as many carriers as all their valleys do, is 16.6 mₑ. At the edge's own wavevector, the next band of its spin lies 0.03 eV lower. Among the states within 0.1 eV of the edge, that vertical distance falls to zero. The other spin's edge lies about 0.29 eV lower.", "With a gap under 0.1 eV the masses are unsure, since a slight error in the levels could close it, or change a light mass greatly.", "The remaining notes are on the crystal's structure and ground state.", "The magnetic order is undecided, since the lowest states are too close to rank with confidence."]}, "run_times": {"this_property": ["r²SCAN single point with band energies, 6 runs (22 atoms, 196 k-points, spin-polarised): from 14 s (bands at 1 k-point) to 3.0 min (bands at 320 k-points) on 16 vCPUs, summing to 7.0 min.", "BoltzTraP2, band interpolation and Boltzmann transport (22 atoms, 38 bands, 283 irreducible k-points): 6 s on 4 vCPUs (AMD EPYC).", "Together these used 1.9 vCPU-hours."]}}